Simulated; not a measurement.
{"formula": "Y6GeAs2S3", "space_group": "C2/m", "property": "Bader charges", "method": {"name": "r²SCAN, with Bader's analysis of the density", "program": "our DFT code", "known_error": "In our tests on over 100 crystals, our DFT code's and VASP's mean charges of an element differed by 0.01 e in the median, and by about 0.3 e at most, in perchlorates, where our DFT code's match a calculation with all the electrons."}, "notes": ["Sites are numbered by element in the order of the structure's list, and are given only where an element's atoms differ by 0.05 e or more.", "A Bader charge is not an oxidation state: in a salt it's usually smaller, and in an alloy it also counts how the atoms share the space.", "Our own script averages the atoms' charges, and gives any maximum of the density on a bond between two like atoms of a non-metal or metalloid to those atoms.", "Electrons between the atoms, as in an electride, count as an atom's unless the density has a maximum there."], "structure": {"cell": {"a": 17.55, "b": 4.038, "c": 8.05, "beta": 102.87}, "sites": [["Y", "4i", 0.1647, 0, 0.0822], ["Y", "4i", 0.1666, 0, 0.5828], ["Y", "4i", 0.4997, 0, 0.2462], ["Ge", "2a", 0, 0, 0], ["As", "4i", 0.3328, 0, 0.6656], ["S", "2c", 0, 0, 0.5], ["S", "4i", 0.3322, 0, 0.1675]], "relaxed_in": "r²SCAN", "starting_structure": "a calculated one from the Alexandria database"}, "values": {"mean_charges_e": {"Y": 1.79, "Ge": -2.1, "As": -1.92, "S": -1.59}, "charges_of_unlike_sites_e": {"Y1": 1.78, "Y2": 1.81, "Y3": 1.76}, "mean_basin_volumes_Å3": {"Y": 15.6, "Ge": 33.0, "As": 32.4, "S": 28.9}}, "ground_state": {"method": "r²SCAN", "program": "our DFT code", "energy_above_hull_meV_per_atom": 16, "magnetic_order": "none"}, "run_times": {"this_property": ["Our DFT code, r²SCAN single point with Bader charges (12 atoms, 288 k-points): 18 s on 16 vCPUs (AMD EPYC)."]}}